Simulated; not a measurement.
{"film": "amorphous SnO₂", "defect": "a proton", "series": "Protons in whole cells of amorphous oxides, from film to film", "method": "Plane-wave PAW DFT in our DFT code, at the one k-point (¼, ¼, ¼) and at the film's own fixed lattice. r²SCAN found the structures, with the middle of a smooth cutoff at 330 eV in the searches and then at 540 eV. HSE06, DD-PBE0 and HISS are single points at those structures, at 510 eV. DD-PBE0 has 1/ε∞ = 0.259 of exact exchange, by the film's calculated ε∞, and HISS is a double range-separated hybrid. An even number of electrons was relaxed without spin, and then tested for a lower magnetic state in r²SCAN, but not in the hybrids. \"HSE06, relaxed\" has each structure converged again in HSE06. The search alone was at the k-point (½, ½, ½). A site is named by the metals about its O in the perfect film. The proton was relaxed from three starts on every O, and from more on the lower ones, with no anneal of the film. The hydride was relaxed in holes throughout the cell, and again about the lowest. A minimum or a hop wasn't kept if its atoms that move over 0.5 Å are 20 or more, and form a chain across the cell, and so join their own images. A glass can relax for good when it's disturbed. So at low or limiting minima the defect was undone and the film relaxed, and any gain of over 0.05 eV was added back there, and at each minimum that is nearer to that film than to the first. That test can miss a gain, so a low site may still owe some of its depth to one. It can also find a gain that a form hadn't taken, which puts that form too high. At −1, H was also searched throughout the cell as a hydroxyl beside two electrons that metals trap, mostly by drawing two metals together as the O between them made way, or by making room for a lone pair on any Sn, Sb or Ge. That search was at (¼, ¼, ¼), and passed over any form whose undoing left the glass itself lower. Each such form has its own correction for images. It had no hops, so how fast it arises is unknown. The table's energies are r²SCAN single points at 540 eV on the search's structures. An O's lowest minimum may also be one that the search for hops came upon, and the low sites were searched hardest. The cell's lowest were relaxed again at 540 eV. A formation energy has the Fermi level at the same method's conduction edge, with the atoms at rest, counts O from ½O₂ and H from ½H₂, and has Kumagai and Oba's correction for a charge's images, as the mean over the cell's converged structures at that charge. The level is the Fermi level at which the lowest forms that were found at the two charges tie, wherever they lie in the cell. It's counted from that edge, so one in the gap is negative. Lengths, charges and harmonic wavenumbers are r²SCAN's. A metal counts as bonded to O and to H within 2.6 and 2.35 Å for Sn. A bond to O is broken or made if it passes that by 0.15 Å on both sides.", "film's_making": "The film is modelled by 6 cubic and periodic cells of 156 atoms, with no surface and no hydrogen of their own. They're fully oxidised (Sn at +4), so no cation dopes them, and they have no carriers. A learned potential cooled each from a melt, at 30 K/ps from 1,900 to 700 K, at no pressure. r²SCAN relaxed the cells to zero pressure, though a cube keeps a shear stress, mostly of 1 to 2 GPa, and aged them: it put a vacancy (neutral, and +2) or a proton at each O, or a hydride beside each metal atom, relaxed, undid that and relaxed again, and kept forms that were over 0.04 eV lower with no O–O or metal–metal bond. A wider search can still find lower ones. A sputtered or ALD film isn't made so, and its structure may differ.", "known_errors": "The following tests are of the same methods in amorphous In–Ga–Zn oxides, and not in this film. In six cells of different compositions, r²SCAN's search for the proton went on with more starts at every O and about 70% more hops, which lowered the lowest site in one, by 0.06 eV. An anneal by a learned potential, of 32 ps at up to 900 K, then led to a deeper site in two, by 0.12 and 0.18 eV (9 and 15% of the long-range barrier), or in all six, by up to 0.5, if changes that span the cell count. None of those cells was of lowered density. Some of a site's depth in a hybrid may be a gain of the film's that r²SCAN lacks. The remaining tests were of defects at single sites in such films. Forms in five compositions were relaxed again in cells eight times as large, in r²SCAN at the lower cutoff and with no new search. Some bare vacancies then gave their electrons to the band, and fell by 0.4 to 1.5 eV (30% of r²SCAN's gap or more), so the small cell can hold forms that a film wouldn't. They were all three neutral ones whose filled level lay within 0.3 eV of the conduction edge, three of 13 from there to 0.7, and seven of nine at +1 within 0.6, but none of 13 deeper forms. With electrons kept at the defect, 39 levels moved by 0.05 eV (root mean square; 4% of that gap), and 81 formation energies by 0.06, but 20 others, in which more than five atoms move over 0.5 Å, by 0.18 (15%). At the same structures, 16 r²SCAN levels differed in VASP by 0.04 eV, and 40 formation energies by 0.07 (root mean squares; 3 and 5% of the gap). From each method's conduction edge, 29 levels lay on average 0.57 eV higher in r²SCAN than in the RPA with G₀W₀'s edge, and 0.40 higher in HSE06 (19 and 14% of G₀W₀'s gap). DD-PBE0's and HISS's differed from the RPA's by 2 and 5% of it (root mean squares), though their gaps are 17% wider. Those tests were made before the hydroxyl was searched at −1. With about twice the starts its energy stayed within 0.05 eV at 17 of 24 sites, fell at six, by up to 0.3 eV (about 25% of r²SCAN's gap), and rose at one, by 0.4. A site then also starts from the whole cell's other minima, which lowered about one in eight, by a median of 0.3 eV and up to 1.2. Others may be missed by as much. In cells eight times as large, 20 forms with two electrons trapped beside one H were relaxed again too. Five of the nine whose filled level lay over r²SCAN's conduction edge or within 0.3 eV of it gave them to the band, but none of 11 deeper ones. With their electrons kept, their levels moved by 0.05 eV (root mean square; 3% of r²SCAN's gap). With the hydroxyl, 13 r²SCAN levels differed in VASP by 0.02 eV (2% of the gap), and 11 lay on average 0.57 eV over the RPA's, HSE06's 0.36 over, DD-PBE0's 0.04 under and HISS's 0.06 over (19, 12, 1 and 2% of G₀W₀'s gap). The correction for images puts its whole charge at the H, which by a model of two point charges lowers its level by about 0.02 eV.", "lab_check": "Nothing that this method gives for defects in this film has been checked against measurements. Against six measured amorphous oxides with Sn or Mg, HSE06's gaps were on average 31% too narrow, and HISS's and DD-PBE0's 12 and 15% off (root mean squares). What follows is of the same method in oxides of In, Ga and Zn alone. We found no measured thermodynamic level or formation energy of this defect in an amorphous film, so those and their trends with composition are unchecked. r²SCAN and HSE06 make H a shallow donor in crystalline ZnO, In₂O₃ and β-Ga₂O₃, as H or muonium is observed to be, while DD-PBE0 and HISS put its (+1/−1) level 0.3 eV under β-Ga₂O₃'s conduction edge. In dense amorphous InGaZnO₄ each method makes the lowest H⁺ stabler than the lowest H⁻ up to the conduction edge, in all eight cells, and in HSE06 no neutral atom was stable at any of 58 sites, as measured carriers and muons imply. A hydroxyl beside two trapped electrons, which was searched after that check, is stabler than the cell's lowest H⁺ at the edge in one of them in DD-PBE0 and HISS, and in none in r²SCAN or HSE06. With no bar set, H⁻'s filled level there (at the 50 or so sites where it stood out from the valence band) was on average 27% shallower in HSE06 than a measured state that grows with H but may be OH's, and 3 to 6% deeper in HISS and DD-PBE0. Five of hydrogen's harmonic wavenumbers in crystalline ZnO and In₂O₃ were 5.3% from measured ones in r²SCAN (root mean square, with the stretches' anharmonicity taken out), which just misses our bar of 5%. HSE06's gap of amorphous InGaZnO₄ is 21% under measured ones, and DD-PBE0's and HISS's are 8 to 9% over.", "cell": {"name": "cell 1", "atoms": "Sn52 O104", "side_Å": 12.68, "film's_density_g/cm³": 6.41, "defects_per_cm³": "5e+20"}, "table_in_r²SCAN": {"columns": "the O and its metals; and at its lowest minimum, H's distances to that O and to the next in Å, the furthest move of an atom of the film in Å, and the energy. Energies are in eV, over the table's lowest.", "rows": ["52 Sn3 0.973 2.11 0.9 1.06", "53 Sn3 0.974 2.30 0.4 1.25", "54 Sn3 0.988 1.69 0.9 0.57", "55 Sn2 1.014 1.66 0.5 0.63", "56 Sn3 0.977 2.36 0.4 1.42", "57 Sn3 1.004 1.69 0.3 1.04", "58 Sn3 1.017 1.58 1.2 0.82", "59 Sn3 0.997 1.72 0.2 1.82", "60 Sn2 0.970 2.50 0.4 1.23", "61 Sn2 0.976 2.01 0.2 0.00", "62 Sn3 0.991 1.96 0.2 0.69", "64 Sn3 1.000 1.64 0.7 0.10", "65 Sn3 0.995 1.78 0.9 0.55", "66 Sn3 0.975 2.49 0.2 2.16", "67 Sn2 0.978 2.12 0.7 0.28", "68 Sn2 0.971 2.37 0.3 0.56", "69 Sn3 1.025 1.56 0.3 1.37", "70 Sn3 0.980 2.09 0.2 1.32", "71 Sn3 0.977 2.00 0.2 2.03", "72 Sn3 1.030 1.57 0.3 1.25", "73 Sn3 0.973 2.16 0.2 1.29", "74 Sn3 1.011 1.72 0.7 0.80", "75 Sn2 1.004 1.71 0.9 0.29", "76 Sn3 1.020 1.57 0.4 1.40", "77 Sn2 1.067 1.35 1.0 0.14", "78 Sn3 1.070 1.42 0.4 1.15", "79 Sn3 1.005 1.64 1.4 0.30", "80 Sn3 0.990 2.01 0.3 1.49", "81 Sn3 0.984 2.10 0.3 1.47", "82 Sn3 0.979 1.97 0.9 1.44", "83 Sn3 0.998 1.73 0.9 0.19", "84 Sn3 1.048 1.43 0.8 1.13", "85 Sn3 1.007 1.61 1.0 0.48", "86 Sn3 0.975 2.41 0.6 0.97", "87 Sn3 1.001 1.62 1.5 1.02", "88 Sn3 0.991 1.81 0.2 0.70", "90 Sn3 0.976 1.83 0.5 0.30", "91 Sn3 1.036 1.59 0.3 0.95", "92 Sn3 1.040 1.49 1.4 0.86", "93 Sn4 1.049 1.47 0.7 2.46", "94 Sn3 0.989 1.88 0.8 1.32", "95 Sn2 0.993 1.80 0.2 0.64", "96 Sn3 0.992 1.87 0.5 1.00", "97 Sn3 0.979 2.04 1.1 1.00", "98 Sn3 1.035 1.44 0.8 0.71", "100 Sn2 0.984 1.86 0.3 0.52", "101 Sn3 1.009 1.54 1.1 0.83", "102 Sn3 0.971 2.62 0.3 1.28", "103 Sn3 0.979 1.98 0.3 0.84", "104 Sn4 1.001 1.61 0.5 1.33", "106 Sn3 0.984 1.90 1.3 0.49", "107 Sn4 0.984 1.95 1.3 1.56", "108 Sn3 0.981 2.06 0.9 0.90", "109 Sn3 0.973 2.40 0.3 1.01", "110 Sn3 0.992 1.91 0.3 0.89", "111 Sn2 1.006 1.71 0.6 0.33", "112 Sn3 1.008 1.65 0.6 0.96", "113 Sn3 0.968 2.44 0.1 1.57", "114 Sn3 0.979 2.00 0.3 1.49", "115 Sn2 1.012 1.64 0.2 1.05", "116 Sn3 0.975 2.29 0.3 1.44", "117 Sn3 1.035 1.47 0.8 1.44", "118 Sn3 0.989 1.77 0.2 0.98", "119 Sn4 1.010 1.64 1.3 0.97", "120 Sn3 1.043 1.40 1.7 1.12", "121 Sn3 0.968 2.29 0.9 0.45", "122 Sn2 0.996 1.73 0.9 0.55", "123 Sn3 1.005 1.71 0.6 0.57", "124 Sn3 0.994 1.76 0.7 0.50", "125 Sn2 1.023 1.51 0.5 0.93", "126 Sn3 1.013 1.72 1.0 1.21", "127 Sn3 1.067 1.43 1.1 0.64", "128 Sn3 1.044 1.47 0.6 1.56", "129 Sn3 1.015 1.67 0.3 2.03", "130 Sn3 1.009 1.64 0.9 1.36", "131 Sn2 0.970 2.33 0.3 0.15", "132 Sn3 0.983 2.15 0.3 1.40", "133 Sn3 0.979 2.21 0.2 1.34", "134 Sn2 0.997 1.65 1.4 0.56", "135 Sn3 0.978 2.19 0.9 0.56", "136 Sn3 0.975 2.08 1.6 0.91", "138 Sn3 0.978 2.08 0.8 1.55", "139 Sn3 0.978 2.07 0.5 1.59", "140 Sn3 0.981 2.10 0.4 1.65", "143 Sn3 0.973 2.22 0.6 1.01", "144 Sn2 1.037 1.44 0.2 0.43", "145 Sn3 0.980 2.38 0.3 1.81", "146 Sn3 0.980 2.05 0.5 1.59", "147 Sn3 1.032 1.62 0.6 1.20", "148 Sn3 0.982 1.90 1.3 0.86", "150 Sn3 0.984 1.85 0.8 1.38", "151 Sn3 0.990 1.59 1.0 1.49", "152 Sn3 0.990 2.20 0.9 0.95", "153 Sn2 1.061 1.41 0.5 0.52", "154 Sn3 1.010 1.53 0.7 0.79", "155 Sn3 0.981 2.13 0.6 1.36"], "mean_eV": 1.02, "standard_deviation_eV": 0.49, "mean_by_metals_eV": {"Sn2": "0.52 at 17 sites", "Sn3": "1.10 at 75 sites", "Sn4": "1.58 at 4 sites"}}, "O_on_which_no_minimum_was_kept": {"Sn3": 5, "Sn4": 3}, "cell's_gap_eV": {"r²SCAN": 0.97, "HSE06": 1.98, "DD-PBE0": 2.77, "HISS": 2.97, "HSE06, relaxed": 2.14}, "lowest_at_charge_+1": [{"site": "O 61 (Sn2)", "its_metals_in_the_perfect_film_(and_how_many_O_each_has)": "Sn at 1.97 Å (6 O), Sn at 2.02 Å (6 O)", "hydrogen_is": "a hydroxyl", "hydrogen": [{"nearest_O_Å": 0.975, "next_O_Å": 2.02, "between_those_O_Å": 2.84, "nearest_O's_metals": "Sn at 2.08 Å (6 O), Sn at 2.16 Å (6 O)", "Bader_charge_e": 0.62}], "H's_wavenumbers_cm⁻¹": [3560, 956, 728], "film's_change": {"furthest_move": "O by 0.24 Å"}, "atoms_within_3.5_Å_xyz": "H 0.00 0.00 0.00; O -0.33 -0.90 0.16; O 0.61 1.65 0.97; O -0.57 1.75 -1.41; Sn 1.30 -2.28 0.50; O 2.18 -0.75 1.35; Sn -1.49 -1.85 -1.29; O -0.07 -0.75 -2.67; Sn -1.13 2.61 0.25; O -1.82 0.31 2.31; O 2.15 -1.92 -1.26; Sn 0.04 1.14 2.94; O -2.61 -0.26 -1.85; Sn 2.29 -0.31 -2.33; O 2.85 1.30 -1.00; O -0.28 -3.28 -0.58; Sn -1.34 0.93 -3.03", "formation_energy_eV": {"r²SCAN": -1.96, "HSE06": -1.82, "DD-PBE0": -1.49, "HISS": -1.52, "HSE06, relaxed": -1.74}}, {"site": "O 64 (Sn3)", "its_metals_in_the_perfect_film_(and_how_many_O_each_has)": "Sn at 2.06 Å (6 O), Sn at 2.06 Å (6 O), Sn at 2.15 Å (6 O)", "hydrogen_is": "a hydroxyl", "hydrogen": [{"nearest_O_Å": 0.999, "next_O_Å": 1.64, "between_those_O_Å": 2.62, "nearest_O's_metals": "Sn at 2.07 Å (6 O), Sn at 2.08 Å (6 O)", "Bader_charge_e": 0.66}], "H's_wavenumbers_cm⁻¹": [3021, 1171, 823], "film's_change": {"furthest_move": "O by 0.72 Å", "move_over_0.5_Å": "2 O and 1 Sn", "bonds_broken": "3 Sn–O", "bonds_made": "2 Sn–O"}, "atoms_within_3.5_Å_xyz": "H 0.00 0.00 0.00; O -0.62 0.23 0.75; O 0.91 -0.81 -1.10; O -0.79 2.23 -1.06; O 0.38 -2.15 1.52; Sn -1.76 1.96 0.67; Sn 0.30 -2.70 -0.55; Sn -0.89 -0.77 2.54; O -1.58 -2.33 -0.98; Sn 1.46 -0.16 -2.84; O -3.14 0.64 -0.47; Sn -3.09 -1.35 -0.28; O -1.89 0.96 2.76", "formation_energy_eV": {"r²SCAN": -1.86, "HSE06": -1.76, "DD-PBE0": -1.43, "HISS": -1.47, "HSE06, relaxed": -1.79}}], "lowest_H⁻_at_charge_−1,_from_160_starts": [{"hydrogen_is": "H on metal", "hydrogen": [{"nearest_O_Å": 2.295, "its_metals": "Sn at 1.70 Å (5 O)", "Bader_charge_e": -0.26}], "H's_wavenumbers_cm⁻¹": [1961, 709, 618], "film's_change": {"furthest_move": "O by 0.66 Å", "move_over_0.5_Å": "2 O", "bonds_broken": "2 Sn–O", "bonds_made": "4 Sn–O"}, "atoms_within_3.5_Å_xyz": "H 0.00 0.00 0.00; Sn 0.01 -0.42 -1.64; O 1.59 0.81 1.45; O -1.15 -2.35 0.26; O -1.62 1.07 -1.90; O 1.11 1.35 -2.21; O -0.84 -1.08 2.47; O 1.30 -1.88 -1.80; O -0.96 2.77 -0.08; O -2.70 0.64 1.19; O -1.72 -1.44 -2.20; Sn -2.60 -1.31 1.22; O 1.71 -2.37 1.44; Sn -2.83 1.79 -0.33; Sn 2.66 -0.71 1.98", "formation_energy_eV": {"r²SCAN": 1.07, "HSE06": 0.76, "DD-PBE0": 0.39, "HISS": 0.11, "HSE06, relaxed": 0.7}}, {"hydrogen_is": "H on metal", "hydrogen": [{"nearest_O_Å": 2.294, "its_metals": "Sn at 1.70 Å (5 O)", "Bader_charge_e": -0.27}], "H's_wavenumbers_cm⁻¹": [1948, 720, 627], "film's_change": {"furthest_move": "O by 0.57 Å", "move_over_0.5_Å": "1 O", "bonds_broken": "1 Sn–O", "bonds_made": "2 Sn–O"}, "atoms_within_3.5_Å_xyz": "H 0.00 0.00 0.00; Sn -0.01 -0.42 -1.65; O 1.59 0.83 1.43; O -1.19 -2.33 0.13; O -1.69 1.05 -1.82; O -0.87 -1.05 2.38; O 1.06 1.35 -2.20; O 1.27 -1.89 -1.80; O -1.00 2.81 -0.08; O -2.71 0.74 1.19; Sn -2.61 -1.21 1.05; O -1.69 -1.45 -2.33; O 1.69 -2.36 1.42; Sn 2.63 -0.70 1.98; Sn -2.91 1.91 -0.31; O 3.38 -0.86 -0.17", "formation_energy_eV": {"r²SCAN": 1.08, "HSE06": 0.89, "DD-PBE0": 0.53, "HISS": 0.38, "HSE06, relaxed": 0.7}}], "level_(+1/−1)_with_H⁻_alone_at_−1,_from_the_conduction_edge_eV": {"r²SCAN": 1.51, "HSE06": 1.29, "DD-PBE0": 0.94, "HISS": 0.81, "HSE06, relaxed": 1.25}, "methods_agree_on_its_sign": true, "lowest_hydroxyls_beside_two_trapped_electrons_at_charge_−1,_from_288_starts": [{"hydrogen_is": "a hydroxyl", "hydrogen": [{"nearest_O_Å": 0.987, "next_O_Å": 1.77, "between_those_O_Å": 2.67, "nearest_O's_metals": "Sn at 2.18 Å (6 O), Sn at 2.19 Å (6 O)", "Bader_charge_e": 0.62}], "trapped_electrons": {"of_the_highest_filled_level": "Sn with 4 O has 36% (and gains 0.92 e)"}, "H's_wavenumbers_cm⁻¹": [3318, 1085, 916], "film's_change": {"furthest_move": "Sn by 1.16 Å", "move_over_0.5_Å": "4 Sn and 6 O", "bonds_broken": "7 Sn–O", "bonds_made": "6 Sn–O"}, "atoms_within_3.5_Å_xyz": "H 0.00 0.00 0.00; O 0.75 -0.63 -0.13; O -1.64 0.35 0.54; Sn -0.20 -2.57 -0.40; Sn 1.47 -1.29 1.83; O -0.41 -2.07 1.71; O 0.47 0.31 2.66; Sn -1.57 -0.33 2.46; Sn 1.03 0.54 -2.70; O -1.99 -2.01 -0.98; O -1.22 2.58 -1.18; Sn -2.25 2.34 0.50; O 1.74 -2.86 0.27; Sn -3.35 -0.79 -0.28", "formation_energy_eV": {"r²SCAN": -0.41, "HSE06": -0.66, "DD-PBE0": -0.98, "HISS": -0.94, "HSE06, relaxed": -0.73}, "notes": ["Here, in r²SCAN, the highest filled level lies over the conduction edge or within 0.3 eV of it, so in a larger cell the band may take its electrons.", "The film doesn't go back once this form is undone, but in r²SCAN stays 0.60 eV over where it began, which could hide a gain of its own."]}, {"hydrogen_is": "a hydroxyl", "hydrogen": [{"nearest_O_Å": 1.012, "next_O_Å": 1.52, "between_those_O_Å": 2.51, "nearest_O's_metals": "Sn at 2.07 Å (6 O), Sn at 2.17 Å (6 O)", "Bader_charge_e": 0.66}], "trapped_electrons": {"of_the_highest_filled_level": "Sn with 3 O has 37% (and gains 0.98 e)"}, "H's_wavenumbers_cm⁻¹": [2773, 1198, 950], "film's_change": {"furthest_move": "Sn by 1.96 Å", "move_over_0.5_Å": "1 Sn and 2 O", "bonds_broken": "5 Sn–O", "bonds_made": "2 Sn–O"}, "atoms_within_3.5_Å_xyz": "H 0.00 0.00 0.00; O 0.08 -0.90 -0.46; O 0.00 1.12 1.03; Sn -1.59 -2.14 -0.43; Sn 1.07 0.33 2.53; Sn 1.81 -2.16 -0.14; O 1.65 -1.52 1.83; O -1.11 1.89 -1.92; O 2.90 -0.48 -0.46; Sn 1.96 0.35 -2.44; O -1.52 -2.36 1.65; O 1.79 2.21 -1.63; O -2.03 -1.41 -2.24; O -3.25 -0.96 0.26; Sn -0.53 2.91 1.69; O 0.14 -3.41 -0.52", "formation_energy_eV": {"r²SCAN": -0.05, "HSE06": -0.52, "DD-PBE0": -0.87, "HISS": -1.05, "HSE06, relaxed": -0.58}, "notes": ["Here, in r²SCAN, the highest filled level lies over the conduction edge or within 0.3 eV of it, so in a larger cell the band may take its electrons.", "The film doesn't go back once this form is undone, but in r²SCAN stays 0.60 eV over where it began, which could hide a gain of its own."]}], "that_level_with_the_lower_of_H⁻_and_a_hydroxyl_beside_two_trapped_electrons_eV": {"r²SCAN": 0.77, "HSE06": 0.58, "DD-PBE0": 0.25, "HISS": 0.23, "HSE06, relaxed": 0.53}, "methods_agree_on_that_one's_sign": true, "note_on_it": "In r²SCAN it rests on a shallow trap, whose electrons the band may take in a larger cell.", "notes": ["The defect was undone at 59 minima of charge +1, and the film gained under 0.05 eV at each."], "run_times": ["rough r²SCAN relaxations of a search, in our DFT code, 158 runs (156 to 157 atoms): 56 to 3,019 s each on 4 vCPUs (AMD EPYC, Intel Xeon).", "r²SCAN single points at the search's sites, with the search for lower states, in our DFT code, 5 runs (157 atoms): 10 to 89 s each on one H100.", "r²SCAN relaxation and single point, in our DFT code, 14 runs (156 to 157 atoms): 168 to 921 s each on 8 vCPUs (AMD EPYC, Intel Xeon).", "single points in HSE06, DD-PBE0, HISS, with the search for lower states, in our DFT code, 28 runs (156 to 157 atoms): 35 to 102 s each on one H100.", "HSE06 relaxation and single point, in our DFT code, 12 runs (156 to 157 atoms): 20 to 46 s each on one H100.", "single points in r²SCAN, HSE06, DD-PBE0, HISS, with the search for lower states, in our DFT code (156 atoms): 149 s on one H100.", "single points in HSE06, with the search for lower states, in our DFT code (156 atoms): 34 s on one H100.", "the whole cell's rough r²SCAN force constants, by finite differences, in our DFT code, 23 runs (157 atoms): 100 to 168 s each on one H100.", "r²SCAN saddle search and single point, in our DFT code, 16 runs (157 atoms): 185 to 518 s each on 8 vCPUs (AMD EPYC, Intel Xeon).", "HSE06 saddle search and single point, in our DFT code, 15 runs (157 atoms): 27 to 48 s each on one H100.", "the molecule H₂ in each method, in our DFT code (2 atoms): 61 s on one H200.", "r²SCAN force constants by finite differences, in our DFT code, 11 runs (157 atoms): 174 to 1,444 s each on 8 vCPUs (AMD EPYC, Intel Xeon)."]}